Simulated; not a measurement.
{"compound": "Sn(C10H22Se2)Cl4", "formula": "C10H22Cl4Se2Sn", "g_per_mol": 560.7, "ligands_with_charges_guessed_from_their_bond_lengths": {"C10H22Se2": "CCCC[Se]CC[Se]CCCC, bound by 2 Se", "Cl": "[Cl-], bound by 1 Cl"}, "crystal": "The start is a measured structure (at 120 K, de Groot et al., 2012, doi:10.1021/cm302864x; COD 4001706). As it's used here, it's in C2/c and is made of molecules, with 2 C10H22Cl4Se2Sn in a primitive cell.", "method": "Plane-wave PAW DFT in VASP 6.6.1, at 520 eV, without spin–orbit coupling. rev-vdW-DF2 relaxed the crystal, with its cell and in its starting symmetry unless a mode at Γ proved clearly unstable, and the free molecule. r²SCAN-D4, r²SCAN+rVV10 and, in all but the dearest crystals, PBE0-D4 are single points on those structures. The compound is taken to stay this crystal and to evaporate whole: melting, other crystal forms, the loss of a ligand and decomposition weren't calculated, so a value doesn't show that it can be sublimed. Each molecule is in a cube that keeps it over 9 Å from its images, with a dipole correction. The crystal's k-mesh is 2×2×1 for its energies, in a primitive cell of 7.5×7.5×17.1 Å. PBE0's exact exchange is cut off at 7 Å in both phases. No larger or smaller molecule was tried in the vapour. Every method shares rev-vdW-DF2's harmonic vibrations. The crystal has no thermal expansion or disorder, which overstates the entropy of sublimation and the pressure. The gas is ideal, with one conformer and any mirror image. Above its melting point the real pressure is the liquid's, which is lower. The vibrations come from finite differences, of 0.015 Å in the gas and 0.015 Å in the crystal, in a cell of 234 atoms at one k-point, with Phonopy and no dipole–dipole correction. Imaginary modes count as real, and none as under 8 cm⁻¹. By our own approximation, each group that can turn has a weak further spring, so that its entropy tends to a free rotor's and doesn't grow without limit.", "known_errors": ["In a check against measurements, rev-vdW-DF2 met our marks for enthalpies and temperatures, but missed our mark for changes between like compounds. They're mostly halides, carbonyls, cyclopentadienyls and β-diketonates, with no amide or alkoxide. Some vibrations, single points and gases' shapes were redone after its first scores.", "On 69 measured crystals the enthalpy's mean error was 13% in rev-vdW-DF2, 13% in r²SCAN-D4, 19% in r²SCAN+rVV10 and 11% in PBE0-D4, with biases of +8%, +3%, +17% and +3%. Part of that is the measurements', as two of one compound differ by 13% on average, in the 39 that have several. In rev-vdW-DF2 the change between 92 like pairs was off by 14 kJ/mol (81% of its mean size), with the right sign in 40 of the 53 changes of 10 kJ/mol or more.", "On 29, the kelvins at which a measured pressure is reached were off by 8%, 12%, 8% and 12%, in that order of methods, and the pressures by a mean 1.0, 1.6, 1.0 and 1.7 powers of ten. For the 16 metal-organics, hypothetical packings included, log10 of the calculated pressure over the measured one averaged +1.2, +1.9, +0.1 and +2.4, and 9 M(acac)3's entropies of sublimation were 12 to 20% too high, which r²SCAN+rVV10's high enthalpies offset.", "Hypothetical packings were off by 24% in 25 enthalpies and 15% in 6 temperatures, in rev-vdW-DF2. The worst temperature, ZrBr4's, was off by -44%.", "A second DFT program, our DFT code, repeated 44 early crystals' static energies on the same structures. It differed by a mean 1.5% in r²SCAN+rVV10, but was always lower in rev-vdW-DF2: by 4 to 7% for compounds with carbon, and by up to 18% for halides.", "In small crystals, 680 eV (six tested) or finer grids (five) moved the static energies by 0.6% at most. Another 3 Å on the least vacuum and the mesh's least repeat (eleven) moved them by up to 0.3%, or 2% in SbI3. A larger cell for the vibrations moved six crystals' entropies by up to 1.6%, and their lowest optical modes by up to 7%, but in 39 whose first cell had forces of over 0.04 eV/Å it moved the entropy by up to 6%, and in 17 of those a low mode by 10 to 58%. ", "For a random 30 early molecules of over 35 atoms, a longer search of the gas's shapes, from another seed, gained at most 0.6 kJ/mol (0.3% of the static energy). "], "spin": {"net_unpaired_electrons": "0", "about": "No other spin of the crystal's own molecule was calculated."}, "sublimation": [{"change": "Sn(C10H22Se2)Cl4, crystal → Sn(C10H22Se2)Cl4, gas", "static_energy_kJ_per_mol": {"rev-vdW-DF2": 185.8, "r²SCAN-D4": 167.9, "r²SCAN+rVV10": 187.2, "PBE0-D4": 169.3, "range": "19.3 kJ/mol, 11% of their mean size"}, "enthalpy_at_298_K_kJ_per_mol": {"rev-vdW-DF2": 181.5, "r²SCAN-D4": 163.6, "r²SCAN+rVV10": 182.9, "PBE0-D4": 165.0, "range": "19.3 kJ/mol, 11% of their mean size"}, "entropy_at_298_K_and_1_bar_J_per_mol_K": 260, "zero_point_change_kJ_per_mol": -3.7}], "vapour_pressure_over_the_crystal": {"°C": [25, 250, 300, 350], "log10_Pa": {"r²SCAN-D4": [-10.1, 2.2, 3.5, 4.7], "r²SCAN+rVV10": [-13.4, 0.2, 1.8, 3.1], "PBE0-D4": [-10.3, 2.0, 3.4, 4.6]}, "K_at_which_it_is_133_Pa_(1_Torr)": {"rev-vdW-DF2": 581, "r²SCAN-D4": 522, "r²SCAN+rVV10": 585, "PBE0-D4": 527, "range": "63 K, 11% of their mean size"}}, "parts_of_the_first_static_energy_kJ_per_mol": {"parting_the_rigid_molecules_in_rev-vdW-DF2": 198.1, "their_relaxing_in_the_gas_in_rev-vdW-DF2": -12.4, "the_D4_term_of_r²SCAN-D4": 78.7, "the_D4_term_of_PBE0-D4": 137.5}, "in_rev-vdW-DF2": {"mean_bonds_Å": {"measured": {"Sn–Cl": 2.404, "Sn–Se": 2.732}, "relaxed_crystal": {"Sn–Cl": 2.455, "Sn–Se": 2.779}, "gas": {"Sn–Cl": 2.419, "Sn–Se": 2.846}}, "crystal": {"density_g_per_cm3": 2.059, "short_contacts_between_molecules_Å": {"Cl···H": 2.71, "Cl···C": 3.47, "H···H": 2.38, "Sn···C": 4.33}, "lowest_optical_modes_at_Γ_cm-1": "17 19 32 37 38 46 46 52 63 69 71 72", "space_group": "C2/c", "hall_symbol": "-C 2yc", "cell_Å_and_degrees": [9.215, 11.768, 17.058, 90.0, 102.108, 90.0], "fractional_sites": "Sn 0.5000 0.4281 0.7500; Se 0.4754 0.6002 0.8580; Cl 0.5548 0.2931 0.6522; Cl 0.7360 0.9459 0.6811; C 0.6487 0.9016 0.9847; C 0.5334 0.7266 0.7946; C 0.7590 0.1325 0.8429; C 0.7278 0.0064 0.9613; C 0.6791 0.0331 0.8719; H 0.5272 0.9100 0.9656; H 0.6743 0.8880 0.0501; H 0.6827 0.8247 0.9563; H 0.4965 0.8037 0.8214; H 0.6555 0.7249 0.8081; H 0.7536 0.2107 0.8775; H 0.7175 0.1500 0.7788; H 0.7071 0.0810 0.9969; H 0.8491 0.9917 0.9769; H 0.5595 0.0545 0.8580; H 0.6914 0.9569 0.8362"}, "gas": {"Sn(C10H22Se2)Cl4": {"search": "The learned potential OrbMol-v2 relaxed 40 shaken starts, with any groups turned, and no other isomer tried. DFT relaxed the shape that it has in the crystal's start, and the potential's lowest. They ended within 0.3 kJ/mol.", "ligand_atoms_at_bonding_distance": "Sn has 4 Cl and 2 Se", "dipole_D": 9.58, "symmetry_within_0.3_Å": {"symmetry_number": 2, "is_chiral": true}, "lowest_modes_cm-1": "25 26 32 55 65 68 73 77 79 83 93 101", "structure_Å": "Sn 0.036 -0.643 -0.640; Se -1.448 1.725 -0.100; Se 1.352 -0.015 1.804; Cl 1.229 -2.706 -0.607; Cl -1.039 -0.681 -2.768; Cl 1.923 0.754 -1.357; Cl -1.883 -1.461 0.652; C -2.104 3.214 -4.509; C 2.169 -4.376 3.351; C -0.849 2.000 1.763; C 0.636 1.813 2.034; C -0.481 3.247 -0.944; C 0.350 -0.908 3.274; C -2.052 3.231 -2.982; C 2.031 -2.855 3.357; C -0.615 3.181 -2.460; C 0.572 -2.414 3.223; H -1.569 4.078 -4.934; H -3.140 3.245 -4.876; H -1.634 2.299 -4.902; H 1.611 -4.829 4.186; H 1.774 -4.797 2.413; H 3.221 -4.684 3.442; H -1.149 3.028 2.021; H -1.473 1.306 2.344; H 0.862 2.090 3.076; H 1.264 2.426 1.374; H -0.940 4.155 -0.521; H 0.569 3.169 -0.635; H 0.733 -0.458 4.204; H -0.710 -0.659 3.136; H -2.557 4.135 -2.594; H -2.618 2.365 -2.594; H 2.462 -2.437 4.285; H 2.622 -2.438 2.522; H -0.046 4.035 -2.871; H -0.114 2.271 -2.830; H -0.020 -2.855 4.047; H 0.144 -2.814 2.289"}}}, "run_times": ["r²SCAN single point on a molecule, to choose its spin, in VASP (39 atoms): 49 s on 16 vCPUs (AMD EPYC).", "rev-vdW-DF2 relaxation of a crystal and its cell in VASP (78 atoms): 377 s on 16 vCPUs (AMD EPYC).", "rev-vdW-DF2 force constants of a crystal by finite differences in VASP, 5 runs (234 atoms): 2,666 to 2,836 s each on 32 vCPUs (AMD EPYC, Intel Xeon).", "phonons and free energies from the force constants, in Phonopy (78 atoms): 3 s on 4 vCPUs (AMD EPYC).", "single points on a crystal, up to r²SCAN+rVV10, in VASP (78 atoms): 279 s on 16 vCPUs (AMD EPYC).", "single points on a crystal, up to PBE0, in VASP (78 atoms): 1,002 s on 16 vCPUs (AMD EPYC).", "rev-vdW-DF2 single point on a molecule in its crystal's shape, in VASP (39 atoms): 122 s on 16 vCPUs (AMD EPYC).", "a search of a molecule's shapes, with the learned potential OrbMol-v2 (39 atoms): 164 s on 8 vCPUs (AMD EPYC).", "rev-vdW-DF2 relaxation of a molecule in VASP, 2 runs (39 atoms): 702 to 787 s each on 16 vCPUs (AMD EPYC, Intel Xeon).", "rev-vdW-DF2 force constants of a molecule by finite differences in VASP, 3 runs (39 atoms): 2,225 to 2,707 s each on 16 vCPUs (AMD EPYC).", "single points on a molecule, up to r²SCAN+rVV10, in VASP (39 atoms): 398 s on 16 vCPUs (AMD EPYC).", "single points on a molecule, up to PBE0, in VASP (39 atoms): 699 s on 16 vCPUs (AMD EPYC)."]}